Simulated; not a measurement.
{"fragment": "O2", "formula": "O2", "face": "TiN(100)", "about": "Part of a network of reactions for the thermal atomic layer deposition of TiN on itself. The slab was cut from the crystal at rev-vdW-DF2's lattice (a = 4.230 Å), and is 6.4 Å thick, with its lowest 50% of atoms held and N and Ti outermost. In rev-vdW-DF2 it had the lowest surface energy of 6 endings with the film's own formula, of 6 low-index faces that aren't polar, each in its smallest cell. In rev-vdW-DF2's tests of this slab with Cl, CO and an adatom, a finer k-mesh than the energies' moved an energy of adsorption by up to 0.03 eV (1.4%), a wider cell (where the site was the same) by 0.010 eV (0.5%), and more held layers by 0.12 eV (6.2%), where the percentages are of those energies' mean size. Its low work function can bring the program's warning of density in the vacuum, but 7.5 Å more vacuum moved the energies of NH₃, NH₂ and Br by under 0.001 eV (0.1% of their binding). Vibrations are taken on a rigid slab, so by the reduced mass the stretch of a bond to one of its N, other than H's, can be a quarter or more too low.", "method": "Plane-wave PAW DFT. rev-vdW-DF2 made the structures and vibrations, from starts that learned potentials proposed, and r²SCAN+rVV10, optB88-vdW and RPBE are single points on those structures. optB88-vdW is close kin to rev-vdW-DF2, so their agreement shows little, and RPBE has no dispersion, so it binds large fragments too weakly. A star marks what is adsorbed. Each fragment is alone in its cell on a clean face, where a film that grows is crowded and rough. Energies are electronic, with no zero-point energy unless they say so. The slab is Ti48N48, with its lowest 48 atoms held, in a cell of 1.07 nm² by 22.5 Å, with a dipole correction. Its k-mesh is 2×2 shifted for structures and 3×3 for energies, which are extrapolated from a Gaussian smearing of 0.2 eV. Each energy had a search for lower electronic states. rev-vdW-DF2's also tested for a magnet, and the other methods have spin only where it found one. Free molecules and solids were relaxed in rev-vdW-DF2 too, in cells and meshes of their own, and each method has one cutoff for them and the slab. Atoms count as bonded within 1.22 times the sum of their covalent radii plus 0.1 Å, and hollows of different stacking aren't told apart. Wavenumbers are with the slab held still, so by the reduced mass the stretch of a bond to one of its atoms is too low, by up to about half where that atom is much the lighter.", "search": "The learned potential PET-MAD relaxed 40 starts, which were made by bringing the free molecule down onto the face, and as that could put its centre on the slab, 24 more that were docked. It then tried 16 changes to the lowest. Another learned potential relaxed 48 more starts. DFT relaxed 2 of the proposed structures.", "known_errors": ["Against 9 binding energies of H, O and small molecules on Ru, Rh and Ir, derived from measurements, the mean absolute error was 0.33 eV (29% of the mean size) in rev-vdW-DF2, 0.49 (43%) in r²SCAN+rVV10, 0.33 (29%) in optB88-vdW and 0.29 (25%) in RPBE. In rev-vdW-DF2, all of them were too strong. RPBE's error is mostly that of NH₃ and two alkanes, which it binds too weakly or not at all. In rev-vdW-DF2, 7 differences between them of over 0.2 eV (0.61 on average) were 25% off, and 100% had the right sign. So rev-vdW-DF2 missed our pass mark (0.2 eV and 25%, with differences under 50% off and 85% right in sign). Trends between faces are barely tested. No measured case had a halogen, a precursor or a large ligand, or was on Mo or a compound.", "A random 75 early fragments were searched again, about three times as hard and from another seed. In rev-vdW-DF2 that found a state over 0.1 eV lower (3% of a mean formation energy) in 6 of them, by at most 0.8 eV. The larger ones among them had had about 50 to 65 starts on PET-MAD, where later ones have 112."], "adsorption_energy_eV": {"reaction": "O2(g) → O2*", "unpaired_electrons_in_the_gas": 2, "rev-vdW-DF2": -3.03, "r²SCAN+rVV10": -3.2, "optB88-vdW": -3.2, "RPBE": -2.4, "range": "0.80 eV, 27% of their mean size (0.17 eV without RPBE)", "signs": "agree"}, "formation_energy_eV": {"reaction": "2 H2O(g) → O2* + 2 H2(g)", "rev-vdW-DF2": 1.82, "r²SCAN+rVV10": 1.77, "optB88-vdW": 1.57, "RPBE": 2.32, "range": "0.75 eV, 40% of their mean size (0.25 eV without RPBE)", "signs": "agree"}, "desorption": {"about": "Whole, by detailed balance with an ideal gas, assuming that every collision sticks with no barrier, on 15 sites a nm². It may react sooner. The adsorbate's atoms vibrate harmonically on a rigid slab, with imaginary modes and those under 50 cm⁻¹ raised to that, which understates the entropy of what is loosely bound.", "°C": [200, 300, 400], "rev-vdW-DF2_zero_point_change_on_adsorbing_eV": 0.06, "free_energy_of_adsorption_at_10_Pa_eV": {"rev-vdW-DF2": [-1.78, -1.53, -1.27], "r²SCAN+rVV10": [-1.95, -1.69, -1.44], "optB88-vdW": [-1.94, -1.69, -1.44], "RPBE": [-1.15, -0.89, -0.64]}, "log10_rate_constant_per_s": {"rev-vdW-DF2": [-14.8, -9.3, -5.5], "r²SCAN+rVV10": [-16.6, -10.8, -6.7], "optB88-vdW": [-16.5, -10.7, -6.7], "RPBE": [-8.1, -3.7, -0.7], "range": [8.5, 7.1, 6.0], "range_without_RPBE": [1.8, 1.5, 1.2]}}, "in_rev-vdW-DF2": {"bonded": "O to 1 Ti (×2)", "bonds_to_the_slab_Å": {"O1–Ti(s)": [1.93], "O2–Ti(s)": [1.93]}, "own_bonds_Å": {"O1–O2": 1.42}, "bader_charge_e": -1.05, "bader_charges_e": {"O1": -0.53, "O2": -0.53}, "work_function_eV": {"clean": 3.17, "with_it": 4.0}, "d_band_centre_of_the_bonded_atoms_when_clean_eV": 0.79, "largest_move_of_a_slab_atom_Å": 0.27, "wavenumbers_cm-1": "179 250 310 422 453 845", "poses_and_their_eV_above_it_on_the_structures_mesh": [["O to 1 Ti (×2)", 0.0], ["O to 1 Ti (×2)", 0.14]], "structure_Å": "O1 0.00 0.00 1.89; O2 0.79 1.18 1.89; Ti(s) -0.42 -0.63 0.11; Ti(s) 1.20 1.80 0.12"}, "run_times": ["a search for a fragment's poses with the learned potential PET-MAD (98 atoms): 138 s on 16 vCPUs (AMD EPYC).", "relaxations with a learned potential, and not DFT (98 atoms): 9 s on one shared H100.", "rev-vdW-DF2 relaxation of a slab, 3 runs (96 to 98 atoms): 72 to 200 s each on 16 vCPUs (Intel Xeon).", "rev-vdW-DF2 single point on a slab, with a search for lower electronic states, 3 runs (96 to 98 atoms): 50 to 376 s each on 16 vCPUs (AMD EPYC, Intel Xeon).", "r²SCAN+rVV10 single point on a slab, with a search for lower electronic states, 2 runs (96 to 98 atoms): 131 to 277 s each on 16 vCPUs (AMD EPYC, Intel Xeon).", "optB88-vdW single point on a slab, with a search for lower electronic states, 2 runs (96 to 98 atoms): 55 to 105 s each on 16 vCPUs (AMD EPYC, Intel Xeon).", "RPBE single point on a slab, with a search for lower electronic states, 2 runs (96 to 98 atoms): 47 to 51 s each on 16 vCPUs (AMD EPYC, Intel Xeon).", "rev-vdW-DF2 force constants of an adsorbate by finite differences in the DFT code (98 atoms): 334 s on 16 vCPUs (Intel Xeon)."]}